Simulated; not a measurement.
{"film": "amorphous In–Ga oxide (In:Ga = 1:2)", "defect": "an oxygen vacancy", "method": "Plane-wave PAW DFT in VASP 6.6.1, with the potentials In_d, Ga_d_GW, Zn, O and H, at 450 eV, in a periodic amorphous cell of about 72 metal atoms, made self-consistent at the one k-point (¼, ¼, ¼). Each run begins with a rough one in PBEsol, which in a charged cell gives a BRMIX warning, as it starts from neutral atoms. Every run is a single point at a structure that r²SCAN relaxed in our DFT code, in a cell that a learned potential had quenched. A defect's structure is a minimum from a search about one site. It needn't be the lowest there, nor its charge the stable one. The cell has one defect for about 100 O, and a uniform background cancels any charge. Its O are matched to the perfect film's by the least movement, which also names any vacant site, and a distance from the defect is from the nearest of that site and its H. r²SCAN and LAK are meta-GGAs, and HSE06 is a screened hybrid. A shift is a core electron's binding energy, as XPS sees it, less its element's mean in the perfect cell. An initial-state shift has no hole, and is that of the depth of r²SCAN's 1s level, for the metals too. A shift with the hole comes from the cost in total energy of taking an electron from one atom's O 1s, In 3d, Ga 2p or Zn 2p shell and out of the cell, while the valence electrons relax, without spin, and the atoms and the other core electrons are held. That cost less the 1s level's depth is set against its mean over eight O, or two atoms of that metal, drawn at random from the perfect cell, and the difference is added to the initial-state shift. A defect's cell is aligned with the perfect one on the levels of the half of the atoms that lie furthest from the defect. The atoms described are any hydroxyl's O, the nearest metal to any H on metal and, where electrons are trapped, the nearby metal or pair of metals whose spheres gain most s electrons in r²SCAN. Beside an H, those must also match the metals that hold the electrons in our DFT code. If that leaves no O or no metal, the most changed one is added, which is that within 4 Å whose 1s level the defect moves most, up or down. In, Ga and Zn count as bonded to O within 2.65, 2.35 and 2.5 Å, and to H within 2.45, 2.2 and 2.25, and H to O within 1.3.", "film's_making": "The film is modelled by 8 cubic, periodic and stoichiometric cells of 180 atoms, with no surface and no hydrogen of their own. A learned potential cooled each from a melt, at 10 K/ps from 1,900 to 700 K, at no pressure. r²SCAN relaxed the cells to zero pressure, though a cube keeps a shear stress of about 1 GPa, and aged them: it put a vacancy (neutral, and +2) or a proton at each O, or a hydride beside each metal atom, relaxed, undid that and relaxed again, and kept any form that was over 0.04 eV lower with no O–O or metal–metal bond. A wider search can still find lower ones. A sputtered or ALD film isn't made so, and its structure may differ.", "known_errors": "An initial-state shift can have the wrong sign beside a defect: in our first 450 or so defects, r²SCAN's hole added 0.4 to 1.0 eV at a hydroxyl, and took 0.3 to 1.0 eV from a metal with trapped electrons, 0.2 ± 0.1 from a hydride's metal and 0.1 ± 0.2 from an O beside a vacancy. Beside a charged defect that was alone, with no free carriers, the shifts would be roughly 0.2 eV higher for each positive charge and lower for each negative one, which can be 100% of them, and that isn't added. The few drawn atoms leave the zero of the shifts with a hole unsure by about 0.04 eV, or 8% of a shift of 0.5 eV. In five defects' cells, a cutoff of 600 eV or four k-points moved r²SCAN's shifts by at most 0.01 eV, or 2% of their mean size. Between gases, such shifts were within about 5% of those of PySCF with all electrons, though each metal had only two or three gases. No larger cell was tried, and no second code has repeated a film.", "lab_check": "Against hydroxyls' measured O 1s shifts in eight crystalline hydroxides and oxyhydroxides, r²SCAN's were 14% (0.16 eV) off on average, mostly too small, which passes our bar of 25%. LAK's and HSE06's were 12% off. In amorphous InGaZnO₄, ZnGa₂O₄ and ZnAl₂O₄, seven separations of O 1s from a metal's line, less the same in that metal's own oxide, were 92% (0.23 eV) off in r²SCAN, which misses that bar, though the sources themselves scatter by 0.1 to 0.3 eV. The shifts of metal–metal bonds in GaSe and InSe had the right sign and were 33% too small, but are too few for a test. No shift at a vacancy or a hydride was checked.", "series": "XPS shifts: oxygen vacancies in amorphous In–Ga oxide (In:Ga = 1:2)", "cell": {"name": "cell 3, site 88", "atoms_with_no_defect": "In24 Ga48 O108", "side_Å": 12.97, "film's_density_g/cm³": 5.82}, "charge": "+2", "metals_about_the_vacant_site_in_the_perfect_film": "In3Ga", "atoms_within_4_Å_of_the_defect_or_described_below,_by_their_numbers_in_this_cell,_xyz_in_Å": "the vacant site: 0.00 0.00 0.00; O 176: -0.56 -0.04 -2.02; Ga 46: -1.61 -0.73 1.40; In 17: -0.80 1.84 -1.08; O 88: -2.06 0.84 0.53; In 0: 1.88 -0.90 -1.12; O 73: 2.36 -0.19 0.77; In 5: 1.62 1.60 1.49; O 116: -1.93 -1.92 -0.03; O 159: -0.15 -1.30 2.46; Ga 41: -1.53 -1.63 -1.78; O 81: 0.78 2.77 0.08; O 140: 1.31 -2.69 0.07; O 76: -0.36 2.01 2.38; O 125: 2.71 1.09 -1.55; O 151: 0.07 -2.58 -2.24; O 161: 0.55 2.85 -2.44; O 89: 1.75 -0.59 -3.33; Ga 64: 0.05 -0.04 -3.85; In 16: 0.93 -3.09 2.14; O 174: -1.93 3.37 0.00; O 111: 1.75 0.76 3.42", "atoms": [{"line": "O 1s of atom 176", "is": "the most changed O within 4 Å", "neighbours_(and_how_many_O_each_metal_has)": "Ga at 1.88 Å (4 O), Ga at 1.93 Å (4 O), In at 2.12 Å (6 O)", "from_the_defect_Å": 2.1, "in_the_perfect_film": "Ga at 1.84 Å (4 O), Ga at 1.84 Å (4 O), In at 2.14 Å (7 O)", "moved_from_there_Å": 0.75, "initial-state_shift_in_r²SCAN_eV": 0.66, "of_which_the_change_from_the_perfect_film_eV": 0.77, "shift_with_the_hole_eV": {"r²SCAN": 0.6, "LAK": 0.62, "HSE06": 0.62}}, {"line": "In 3d of atom 5", "is": "the most changed metal within 4 Å", "neighbours": "O at 2.02, 2.07, 2.10, 2.20 and 2.30 Å; nearest metal Ga at 3.01 Å", "from_the_defect_Å": 2.72, "in_the_perfect_film": "O at 2.07, 2.07, 2.08, 2.13 and 2.28 Å; nearest metal Ga at 3.06 Å", "moved_from_there_Å": 0.65, "initial-state_shift_in_r²SCAN_eV": 0.09, "of_which_the_change_from_the_perfect_film_eV": 0.2, "shift_with_the_hole_eV": {"r²SCAN": 0.05, "LAK": 0.02, "HSE06": 0.06}}], "other_atoms_within_4_Å": {"columns": "the atom (and its neighbours), its distance from the defect in Å, its initial-state shift in r²SCAN, and the change in that from the perfect film, in eV", "rows": ["Ga 46 (4 O, was 5 O) 2.26 0.27 -0.07", "In 17 (6 O, was 7 O) 2.28 0.03 0.05", "O 88 (InGa2, was InGa3) 2.28 -0.05 -0.27", "In 0 (5 O, was 6 O) 2.37 0.45 0.11", "O 73 (In2Ga) 2.49 -0.16 0.26", "O 116 (InGa2) 2.72 0.31 0.09", "O 159 (In2Ga) 2.78 0.17 0.13", "Ga 41 (4 O) 2.86 0.23 0.13", "O 81 (In2Ga, was In2Ga2) 2.88 -0.27 0.04", "O 140 (In2Ga) 2.99 -0.10 -0.05", "O 76 (InGa2) 3.13 -0.26 -0.04", "O 125 (In2Ga, was InGa2) 3.31 -0.67 -0.17", "O 151 (Ga3, was InGa3) 3.42 0.51 -0.54", "O 161 (In2Ga) 3.79 -0.85 -0.05", "O 89 (InGa3, was InGa2) 3.81 0.21 -0.22", "Ga 64 (4 O) 3.85 0.18 0.17", "In 16 (6 O) 3.87 0.33 0.14", "O 174 (InGa3) 3.88 0.37 0.07", "O 111 (In3Ga) 3.91 -0.43 -0.20"]}, "initial-state_shifts_in_r²SCAN_of_the_cell's_107_O": {"mean_change_from_the_perfect_film_of_the_14_within_4_Å_eV": -0.01, "greatest_eV": {"here": 0.73, "at_the_same_sites_in_the_perfect_film": 1.06}, "number_over_+0.8_eV": {"here": 0, "at_the_same_sites_in_the_perfect_film": 1}}, "rough_addition_to_the_shifts_beside_the_defect_if_it_were_alone,_with_no_background_or_free_carriers,_as_a_point_charge_in_the_film's_calculated_static_permittivity_eV": 0.4, "mean_seconds_for_one_hole_on_16_vCPUs,_with_the_last_two_starting_from_r²SCAN's_orbitals": {"the start in PBEsol": 236, "r²SCAN": 350, "LAK": 442, "HSE06": 2506}, "run_times": ["r²SCAN ground state, with core levels and field gradients, in VASP, 2 runs (179 to 180 atoms): 512 to 1,068 s each on 16 vCPUs (AMD EPYC, Intel Xeon).", "single points with a core hole in r²SCAN, then LAK, then HSE06, in VASP, 2 runs (179 atoms): 3,475 to 3,595 s each on 16 vCPUs (AMD EPYC, Intel Xeon).", "LAK ground state, with core levels and field gradients, in VASP (179 atoms): 1,001 s on 16 vCPUs (AMD EPYC).", "HSE06 ground state, with core levels and field gradients, in VASP (179 atoms): 2,223 s on 16 vCPUs (Intel Xeon)."]}